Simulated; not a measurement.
{"formula": "BaAu10Bi", "space_group": "Pmmm", "property": "relaxed structure and formation energy", "method": {"name": "r²SCAN", "program": "dft", "known_error": "On alloys and other crystals with few anions or none in our tests, it missed measured formation enthalpies by 0.05 eV per atom and volumes by 1.5% on average. Its competing phases and elements may have used any of our builds. Put on one zero, their energies agreed within 0.13 meV per atom in nine of ten, but about one magnetic run in fifty ended in another state."}, "notes": ["A learned potential took the relaxation's first steps, and DFT finished it. No distortion of lower symmetry was looked for, except any that an order of spins or orbitals brings, so the crystal may be unstable against one.", "The values with spin–orbit coupling rest on a further run, with no atom moved. All the others leave it out.", "The hull is built from a list of measured and predicted phases of these elements, in the same method. Most of those were relaxed by a learned potential and then loosely by DFT, which in a few left the potential's cell as it was.", "In our tests the cohesive energies of 22 transition metals missed by 0.4 eV per atom on average, and a compound carries its elements' errors in proportion.", "Without spin–orbit coupling, which lowers free atoms of Tl, Pb, Bi and Po, the cohesive energy is too high.", "The states at the Fermi level are averaged over about 0.1 eV.", "A label such as Au1 counts that element's sites, in the structure's order.", "The formation energy is relative to bcc Ba, fcc Au and rhombohedral Bi.", "Our list of phases has no other structure of this formula, so none was compared."], "values": {"formation_energy_eV_per_atom": -0.222, "energy_above_hull_meV_per_atom": 28, "cohesive_energy_eV_per_atom": 3.43, "band_gap_eV": 0.0, "states_at_fermi_level_per_eV_per_atom": 0.32, "unenhanced_sommerfeld_coefficient_mJ_per_K2_per_mol_of_atoms": 0.77, "density_g_per_cm3": 14.92, "volume_Å3_per_atom": 21.48, "magnetic_order": "none", "formation_energy_with_spin_orbit_eV_per_atom": -0.224, "band_gap_with_spin_orbit_eV": 0.0, "states_at_fermi_level_with_spin_orbit_per_eV_per_atom": 0.42, "dimensions_of_bonding": 3, "is_polar": false, "nearest_neighbours_Å": {"Au–Au": 2.77, "Au–Bi": 3.13, "Ba–Au": 3.37}, "neighbours": {"Ba": "18 Au at 3.37 to 3.66 Å", "Au1": "8 Au (4 at 2.77 and 4 at 2.85 Å) and 4 Bi at 3.66 Å [distorted icosahedron]", "Au2": "8 Au (4 at 2.84 and 4 at 2.92 Å) and 4 Ba at 3.66 Å [icosahedron]", "Au3": "9 Au at 2.77 to 3.26 Å, 2 Bi at 3.24 Å and 1 Ba at 3.38 Å", "Au4": "8 Au (4 at 2.78, 2 at 2.92 and 2 at 3.26 Å), 1 Bi at 3.13 Å and 2 Ba at 3.37 Å", "Au5": "8 Au at 2.78 to 2.88 Å, 2 Ba at 3.64 Å and 2 Bi at 3.68 Å [distorted icosahedron]", "Bi": "18 Au (6 at 3.13 to 3.24 and 12 at 3.66 to 3.68 Å)"}, "lowest_mixture_of_other_formulas": [{"formula": "Ba2Au17", "space_group": "R-3m", "share_of_atoms": 0.704, "formation_energy_eV_per_atom": -0.313, "structure_is_from": "Alexandria"}, {"formula": "AuBi", "space_group": "P6_3/mmc", "share_of_atoms": 0.167, "formation_energy_eV_per_atom": -0.012, "structure_is_from": "Alexandria"}, {"formula": "BaAu13", "space_group": "Fm-3c", "share_of_atoms": 0.13, "formation_energy_eV_per_atom": -0.215, "structure_is_by_analogy": true}], "energy_above_that_mixture_meV_per_atom": 28}, "structure": {"cell": {"a": 4.586, "b": 5.698, "c": 9.861}, "sites": [["Ba", "1a", 0, 0, 0], ["Au", "1d", 0.5, 0, 0.5], ["Au", "1f", 0.5, 0.5, 0], ["Au", "2q", 0, 0, 0.3426], ["Au", "2r", 0, 0.5, 0.1829], ["Au", "4v", 0.5, 0.2469, 0.2481], ["Bi", "1g", 0, 0.5, 0.5]], "relaxed_in": "r²SCAN", "before_relaxation": {"source": "a calculated one from the Alexandria database", "space_group": "Pmmm", "cell": {"a": 4.645, "b": 5.759, "c": 9.938}, "sites": [["Ba", "1a", 0, 0, 0], ["Au", "1d", 0.5, 0, 0.5], ["Au", "1f", 0.5, 0.5, 0], ["Au", "2q", 0, 0, 0.3438], ["Au", "2r", 0, 0.5, 0.1794], ["Au", "4v", 0.5, 0.2486, 0.2506], ["Bi", "1g", 0, 0.5, 0.5]]}}, "notes_on_the_results": {"notes": ["The relaxed crystal is itself among the listed phases, one from Alexandria.", "No lower state came from starting with parallel or opposed spins."]}, "run_times": {"relaxation_and_ground_state": ["The learned potential PET-MAD, first guess at the structure, which DFT may not use (12 atoms): 14 s on 4 vCPUs (AMD EPYC).", "r²SCAN single point, 9 runs (12 atoms): from 14 s (120 k-points, light settings) to 46 s (336 k-points) on 4 vCPUs (AMD EPYC), summing to 3.8 min.", "r²SCAN single point, 5 runs (24 atoms, spin-polarised, light settings): from 11 s to 28 s (both of those: 60 k-points) on 16 vCPUs (AMD EPYC), summing to 1.8 min.", "r²SCAN relaxation (12 atoms, 150 k-points, 6 steps): 16 s on 16 vCPUs (AMD EPYC).", "r²SCAN single point with band energies (12 atoms, 180 k-points, bands at 177 k-points): 24 s on 16 vCPUs (AMD EPYC).", "r²SCAN single point with density of states (12 atoms, 105 k-points, 840-point k-mesh for the density of states): 10 s on 16 vCPUs (AMD EPYC).", "r²SCAN+SOC single point with density of states (12 atoms, 105 k-points, 840-point k-mesh for the density of states): 64 s on 16 vCPUs (AMD EPYC).", "Together these used 75 vCPU-minutes."]}}